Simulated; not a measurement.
{"formula": "CoAsS", "space_group": "Pmn2_1", "property": "point defect", "of": {"defect": "As vacancy"}, "method": {"name": "HSE06 supercell at one k-point, with the atoms held where r²SCAN left them after a search in PBEsol, and corrected for its size", "program": "VASP 6.6.1, with our DFT code for the band gap and the permittivities, and pydefect 0.10.1 for the correction", "known_error": "This sort of defect wasn't checked systematically, but donors' levels deeper than 0.1 eV were 0.3 eV from measured ones on average, and anion vacancies' 0.5 eV; those tests had no host whose gap r²SCAN closes."}, "notes": ["HSE06 may make the gap of a non-magnetic compound of Co far too wide, as it does pyrite's by over 1 eV, so levels may lie nearer one edge or both than is given."], "caution": "Some of these results are doubtful; see the notes after them.", "structure": {"cell": {"a": 3.467, "b": 4.585, "c": 5.546}, "sites": [["Co", "2a", 0, 0.2388, 0], ["As", "2a", 0, 0.4585, 0.3758], ["S", "2a", 0, 0.0512, 0.6258]], "relaxed_in": "r²SCAN", "starting_structure": "a measured one from the Crystallography Open Database"}, "values": {"host_band_gap_eV": 0.82, "stable_charges": null, "transition_levels": [{"charges": "0/-1", "above_valence_band_eV": null, "below_conduction_band_eV": null}, {"charges": "-1/-2", "above_valence_band_eV": null, "below_conduction_band_eV": null}]}, "ground_state": {"method": "r²SCAN", "program": "our DFT code", "energy_above_hull_meV_per_atom": 0, "magnetic_order": "none"}, "notes_on_the_results": {"notes": ["Charges from +3 to −3 were calculated, in a supercell of 60 atoms whose images lie 10.0 Å apart. There, at one mean-value k-point, away from Γ, VASP relaxed 21 defect structures with PBEsol, and then, with r²SCAN, the best at each charge that the defect held. A relaxation stops, often at its first step in the second functional, once it is predicted to gain under 4 meV more in the first or 8 meV in the second, and that gain is counted. One that runs out of steps may have up to 50 meV left. The size correction (after Kumagai and Oba) uses a static permittivity of 20 to 23 by axis. That permittivity may not be converged.", "VASP then ran HSE06 on four of the defect's structures and on the perfect cell, with the atoms held. Those are the states that were stable in r²SCAN or might become so, and the hybrid hasn't tested any other charge. The valence-band top is the perfect cell's highest level, moved by r²SCAN's step from its k-point to the true top, and the gap of 0.8 eV is HSE06's by our DFT code.", "As the Fermi level rises through the gap, the defect's charge seems to go from 0 to −1, then −2. (0/−1) isn't settled: at a charge of 0, a further hole may well be held like the one before it, but this method can't show by how much. (−1/−2) isn't settled: at a charge of −1, a further hole may well be held like the one before it, but this method can't show by how much. It isn't known whether the defect can turn positive.", "Counting from the valence-band top, the study from r²SCAN's energies, in the same gap, has (0/−1) not settled; (−1/−2) not settled. Not all of that study's levels are settled.", "At a charge of −2, with one unpaired electron and 77% of the atoms' spin on three Co, its 3 nearest Co (at first 2.32 Å away) move about 0.05 Å outwards, and its nearest S (at first 2.33 Å away) moves about 0.1 Å inwards.", "At a charge of −2 the host's own atoms have taken moments in the hybrid, which the runs without spin lack. That can make it far too stable, so these levels and energies can't be trusted.", "These further numbers aren't settled. By HSE06's own states, at 0, −1 and −2, (0/−1) lies 0.27 eV inside the valence band, and (−1/−2) lies 0.12 eV inside the valence band. The energy of so spread a hole depends on the cell. At its one k-point, the perfect crystal's highest filled level lies 0.57 eV below the valence-band top, and the hole gains up to 0.15 eV by exchange with itself.", "In r²SCAN the crystal's bands meet or nearly do, so its step to the valence-band top is rough.", "The remaining notes are on the crystal's structure and ground state.", "The crystal's relaxation began in space group P2_1 with 6 atoms in the primitive cell, and ended within 0.03 Å of the higher symmetry of space group Pmn2_1.", "In r²SCAN, a gap as narrow as this crystal's is often half the real one, or less."]}, "run_times": {"this_property": ["Our DFT code, r²SCAN single point (6 atoms, 96 k-points): 7 s on 4 vCPUs (AMD EPYC).", "Our DFT code, HSE06 single point with band energies (6 atoms, 192 k-points, bands at 5 k-points): 79 s on 16 vCPUs (AMD EPYC).", "Our DFT code, HSE06 single point (6 atoms, 192 k-points): 46 s on 16 vCPUs (AMD EPYC).", "Our DFT code, r²SCAN single point with band energies (6 atoms, 250 k-points, bands at 4 k-points): 9 s on 4 vCPUs (AMD EPYC).", "Our DFT code, r²SCAN DFPT Γ-point phonons, permittivity and Born charges with their ground state (6 atoms, 240 k-points, further k-points of its own for the field's response): 31 s on 16 vCPUs (AMD EPYC).", "pydefect, finite-size charge corrections, 29 runs: 2 to 4 s each on 4 vCPUs (AMD EPYC), summing to 75 s.", "Its runs, timed or not, include those on the perfect crystal, and the semilocal search for the defect's structures."]}}